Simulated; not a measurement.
{"formula": "Ca2GeO4", "space_group": "Pnma", "property": "quasiparticle band gap", "method": {"name": "G₀W₀ from r²SCAN, without phonons or spin–orbit coupling, but for the values that name the coupling", "program": "dft", "known_error": "In our tests on 25 oxides such as SnO₂, CaO and LaAlO₃, G₀W₀ from r²SCAN missed 12 measured band gaps by 0.4 eV on average, either way, and lay 0.3 above 13 edges of absorption."}, "notes": ["For the gap with spin–orbit coupling, each band edge is moved as the coupling moves it in r²SCAN.", "Excitons absorb light below this gap: by some tens of meV in a covalent semiconductor, by up to several tenths of an eV in an oxide, and by 1 to 4 eV where molecular ions or separate groups, such as NO₂⁻ or VO₄³⁻, hold them.", "The DFT code gives the quasiparticle levels, and our own scripts extrapolate them in plane waves and k-points and interpolate them onto a denser mesh of k-points.", "Coordinates of k are in the reciprocal axes of the conventional cell."], "caution": "The crystal's structure or ground state is in some doubt; see the notes after the results.", "structure": {"cell": {"a": 11.388, "b": 6.778, "c": 5.238}, "sites": [["Ca", "4a", 0, 0, 0], ["Ca", "4c", 0.2204, 0.25, 0.4922], ["Ge", "4c", 0.4039, 0.25, 0.9303], ["O", "4c", 0.0461, 0.25, 0.7124], ["O", "4c", 0.4072, 0.25, 0.2634], ["O", "8d", 0.1637, 0.5438, 0.2837]], "relaxed_in": "r²SCAN", "starting_structure": "a measured one from the Crystallography Open Database"}, "values": {"band_gap_eV": 6.49, "gap_type": "indirect", "valence_top_at": "zone-boundary point k = (0, 0, 0.5)", "conduction_bottom_at": "Γ", "least_direct_gap_eV": 6.64, "least_direct_gap_at": "Γ", "numerical_error_eV": 0.08, "quasiparticle_weight_at_valence_top": 0.78, "quasiparticle_weight_at_conduction_bottom": 0.85, "gap_between_the_same_states_in_r²SCAN_eV": 4.33, "gap_between_the_same_states_with_bare_exchange_eV": 13.8, "band_gap_with_spin_orbit_eV": 6.49, "least_direct_gap_with_spin_orbit_eV": 6.64}, "ground_state": {"method": "r²SCAN", "program": "dft", "energy_above_hull_meV_per_atom": 0, "band_gap_eV": 4.32, "magnetic_order": "none"}, "notes_on_the_results": {"notes": ["On 18 k-points, with the screening and the empty bands cut off at 100 eV, G₀W₀'s gap is an unconverged 6.02 eV. Extrapolating the mesh, from 8 and 18 points, changes that by −0.02 eV. Extrapolating the basis, by runs with harder PAW files and cutoffs of up to 260 eV on a coarser mesh, and by a remainder that is fitted to higher cutoffs in small cells, changes it by +0.48 eV. The numerical error is about ±0.08 eV, mostly from the basis.", "Spin–orbit coupling changes r²SCAN's gap by under 0.02 eV.", "The remaining notes are on the crystal's structure and ground state.", "Learned potentials relaxed some other structures of this formula and put them higher, and DFT didn't calculate them, so one may still be lower."]}, "run_times": {"this_property": ["G₀W₀@r²SCAN quasiparticle energies with their ground state, 3 runs (28 atoms): from 19 s (8 k-points, 1,034 bands, 100 eV screening cutoff) to 75 s (18 k-points, 1,034 bands, 100 eV screening cutoff) on 16 vCPUs (AMD EPYC), summing to 2.3 min.", "G₀W₀@r²SCAN quasiparticle energies with their ground state, 2 runs (28 atoms, 2 k-points): 28 s (1,034 bands, 100 eV screening cutoff) and 52 s (1,104 bands, 105 eV screening cutoff) on 4 vCPUs (AMD EPYC).", "G₀W₀@r²SCAN quasiparticle energies with their ground state (28 atoms, 2 k-points, 3,965 bands, 260 eV screening cutoff): 2.6 min on 60 vCPUs (Intel Xeon).", "r²SCAN single point with band energies, 2 runs (28 atoms, 24 k-points): 16 s (bands at 7 k-points) and 16 s (bands at 1 k-point) on 4 vCPUs (AMD EPYC).", "r²SCAN+SOC single point with band energies (28 atoms, 24 k-points, with a search for the band edges over many further k-points): 33 s on 16 vCPUs (AMD EPYC).", "Together these used 3.5 vCPU-hours."]}}